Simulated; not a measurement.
{"formula": "ThAg5", "space_group": "F-43m", "property": "electric field gradients and quadrupole couplings", "method": {"name": "r²SCAN", "program": "dft", "known_error": "In our tests on 74 crystals, 83 quadrupole couplings of various elements lay typically 10% from the measured ones, and within 25% four times in five, though small ones can be far off."}, "notes": ["The gradients are for atoms at rest. Vzz is the tensor's principal value of largest size. A site's number counts its element's sites in the structure's order.", "Spin–orbit coupling is left out, which can move the gradients at and beside Th. In our tests it moved some heavy elements' by next to nothing, and Bi's in Bi₂Se₃ by over half."], "structure": {"cell": {"a": 7.831}, "sites": [["Th", "4a", 0, 0, 0], ["Ag", "4c", 0.25, 0.25, 0.25], ["Ag", "16e", 0.624, 0.624, 0.624]], "relaxed_in": "r²SCAN", "starting_structure": "a calculated one from the Alexandria database"}, "values": {"sites": {"Th": {"Vzz_1e21_V_per_m2": 0.0}, "Ag1": {"Vzz_1e21_V_per_m2": 0.0}, "Ag2": {"Vzz_1e21_V_per_m2": -8.96, "asymmetry": 0.0, "Vzz_axis": "along ⟨111⟩"}}}, "ground_state": {"method": "r²SCAN", "program": "dft", "energy_above_hull_meV_per_atom": 20, "magnetic_order": "none"}, "notes_on_the_results": {"notes": ["By Löwdin's projections, Ag2's d orbitals hold 9.78 electrons, and dxy + dx²−y² − (dxz + dyz)/2 − dz² is −0.03, with z along the axis of Vzz. These counts move charge from anions to cations, so they compare only between sites with like neighbours, and to about 0.03 electron. A positive imbalance makes Vzz more positive, but uneven p orbitals, which aren't counted, often outweigh it."]}, "run_times": {"this_property": ["r²SCAN single point with electric field gradients, 2 runs (6 atoms): 18 s (12×12×12 k-mesh) and 26 s (15×15×15 k-mesh) on 4 vCPUs (Intel Xeon).", "r²SCAN single point (6 atoms, 9×9×9 k-mesh): 11 s on 4 vCPUs (Intel Xeon).", "Together these used 3.7 vCPU-minutes."]}}